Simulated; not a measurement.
{"material": "amorphous As₂₁Se₆₇S₁₂", "family": "infrared chalcogenide glasses", "design": {"base": "Se", "second": "As", "second_percent": 21, "third": "S", "third_percent": 12, "fourth": null, "fourth_percent": 0}, "nominal_atomic_percent": {"As": 21.0, "S": 12.0, "Se": 67.0}, "method": "One cell of this glass, which learned potentials quenched from the melt and DFT then relaxed. One cell's values scatter about the glass's. The melts were cooled under a load, which was chosen to bring six trial glasses near their measured densities. So fast a quench leaves more disorder than a real glass has, and the composition may really crystallise or unmix. VASP then calculated the cells in r²SCAN+rVV10 at one k-point, without spin. A cell counts as relaxed if no force is over 0.15 eV/Å. A learned potential proposes how the ions follow a strain or a field, and directions in which it slides are pinned. That can leave one cell's modulus a fifth too high. The moduli are Voigt's averages, an upper bound. Neighbours are counted within 0.4 Å of the sum of their covalent radii but not across four-membered rings, and their means are over the atoms. The mean bond length averages each kind of bond's median. The formation energy is from the elements' crystals and molecules, whose runs had their own cutoff and k-meshes, with no correction. The electrons' responses are plain r²SCAN's. The spectrum is of independent electrons on a finer mesh, with the empty bands raised by HSE06's shift. Tauc's line is fitted where α is 100,000 to 400,000 per cm. The index is at 1550 nm, from that spectrum alone. The index leaves out the defects' absorption, below the Tauc gap or under 0.25 eV in r²SCAN. A nearly gapless cell's index can be a fifth from the others'.", "check_against_measurements": {"summary": "Against measurements on chalcogenide films and glasses, this method's mean error, and its root-mean-square error in a change, were: density 3% low and 4% (32 cases, and 1 with no value); Young's modulus 14% low and 20% (32 cases); index 7% high and 11% (18 cases); dielectric constant κ 4% high and 24% (8 cases, and 2 with no value); Tauc gap 22% low and 29% (27 cases). Over amorphous materials of all sorts, they were 1% high and 2% for 50 bond lengths, and 1% high and 13% for 53 coordination numbers. Between like materials the Tauc gap did no better than predicting no change. There were too few cases to judge dielectric constant κ. No formation energy or thermal conductivity was compared.", "properties": {"density": {"bar": "met", "least_change_taken_as_resolved": "10%"}, "Young's modulus": {"bar": "missed, with an error in a change of 20%, against a bar of 13% and 44% for predicting no change", "least_change_taken_as_resolved": "22%"}, "refractive index": {"bar": "missed, with an error in a change of 11%, against a bar of 3.5% and 22% for predicting no change", "least_change_taken_as_resolved": "13%"}, "mean bond length": {"bar": "missed, with an error in a change of 2.7% among films, against a bar of 2% and 22% for predicting no change", "least_change_taken_as_resolved": "4%"}, "mean coordination number": {"bar": "missed, with an error in a change of 13% (15% among films), against a bar of 10% and 69% for predicting no change", "least_change_taken_as_resolved": "17%"}}, "failed": {"Tauc gap, between like materials": "an error in a change of 29%, against a bar of 9% and 24% for predicting no change"}}, "atoms_in_the_cell": {"As": 22, "S": 12, "Se": 69}, "density_g_per_cm3": 4.062, "youngs_modulus_gpa": 12.294, "mean_coordination": 2.214, "mean_bond_length_angstrom": 2.365, "formation_energy_ev_per_atom": 0.02, "static_dielectric_constant": 8.1, "refractive_index": 2.612, "tauc_gap_ev": 1.54, "bulk_modulus_gpa": 9.408, "shear_modulus_gpa": 4.794, "electronic_dielectric_constant": 6.745, "hse06_gap_between_levels_at_gamma_ev": 1.944, "failures": [], "structure_from_the_learned_potential": {"cubic_cell_side_angstrom": 14.394, "positions_angstrom": {"As": [[13.665, 10.266, 2.33], [1.865, 7.319, 10.1], [8.009, 9.253, 5.384], [9.297, 5.977, 9.407], [5.686, 2.999, 13.807], [5.25, 8.317, 12.631], [4.659, 5.944, 3.427], [2.266, 2.071, 13.016], [9.199, 12.22, 4.882], [2.799, 1.994, 7.366], [0.169, 10.52, 9.629], [9.583, 0.754, 11.752], [8.104, 9.882, 13.761], [0.754, 4.084, 4.3], [1.767, 7.269, 2.98], [11.333, 2.788, 9.41], [6.564, 12.766, 0.147], [5.035, 10.25, 1.959], [11.197, 8.101, 3.058], [9.895, 12.16, 10.203], [13.974, 4.036, 12.324], [9.407, 5.731, 5.066]], "S": [[3.153, 10.09, 0.712], [8.152, 10.678, 3.627], [13.782, 8.878, 0.572], [13.206, 8.757, 3.913], [11.769, 3.737, 13.011], [7.086, 9.315, 11.806], [0.89, 13.409, 6.969], [5.58, 12.897, 5.585], [13.464, 2.743, 3.624], [13.458, 10.872, 11.582], [9.326, 13.017, 8.152], [2.865, 6.331, 4.754]], "Se": [[11.398, 11.007, 1.865], [10.961, 8.263, 11.912], [5.845, 6.09, 10.211], [4.906, 0.496, 5.062], [3.451, 8.597, 7.563], [1.443, 13.925, 0.97], [13.579, 13.993, 1.618], [7.908, 3.833, 14.212], [5.608, 12.657, 7.841], [7.965, 7.331, 3.956], [0.064, 5.57, 2.57], [8.129, 13.243, 11.461], [11.006, 3.637, 7.133], [1.541, 7.423, 12.503], [11.422, 5.105, 10.138], [2.547, 11.002, 4.983], [3.315, 9.241, 9.823], [2.994, 3.772, 11.44], [3.351, 6.306, 1.433], [13.813, 6.457, 12.534], [0.738, 0.914, 11.509], [9.108, 2.028, 9.728], [0.718, 3.387, 14.297], [1.008, 2.867, 8.769], [11.689, 2.783, 0.576], [10.08, 8.27, 9.706], [8.463, 7.666, 0.144], [4.327, 9.616, 4.14], [7.662, 0.49, 0.543], [1.257, 4.985, 7.739], [10.39, 7.113, 6.822], [11.473, 13.808, 10.955], [2.58, 0.38, 4.402], [4.434, 4.927, 12.914], [6.122, 7.352, 0.335], [0.745, 11.647, 12.799], [4.68, 2.502, 8.805], [10.4, 9.258, 5.9], [1.749, 13.196, 11.358], [13.319, 1.356, 5.378], [7.688, 11.551, 7.948], [13.466, 13.514, 8.25], [14.04, 5.306, 6.094], [6.269, 3.218, 7.226], [11.304, 5.726, 3.6], [4.843, 0.3, 11.603], [10.298, 10.273, 12.883], [7.676, 4.717, 1.994], [6.408, 6.937, 8.095], [4.618, 14.001, 13.825], [4.56, 3.507, 3.521], [14.19, 8.189, 9.181], [6.917, 3.153, 3.525], [1.563, 9.398, 6.37], [2.508, 1.213, 2.2], [5.259, 12.647, 2.184], [8.323, 14.273, 3.967], [4.374, 10.507, 13.316], [11.201, 0.638, 4.898], [9.491, 0.048, 1.914], [12.046, 7.494, 0.833], [6.453, 2.064, 11.739], [9.624, 2.194, 6.026], [2.642, 14.074, 8.129], [12.194, 0.522, 14.363], [12.757, 11.268, 8.199], [7.909, 5.544, 11.329], [5.437, 5.307, 6.634], [11.434, 12.175, 3.919]]}}, "structure_relaxed_by_dft": {"cubic_cell_side_angstrom": 14.516, "positions_angstrom": {"As": [[13.703, 10.276, 2.421], [1.63, 7.284, 10.245], [7.991, 9.514, 5.384], [9.504, 6.045, 9.596], [5.826, 2.979, 13.884], [5.339, 8.309, 12.855], [4.681, 6.009, 3.257], [2.304, 2.054, 13.099], [9.359, 12.423, 4.837], [2.852, 1.981, 7.493], [0.085, 10.545, 9.899], [9.684, 0.764, 11.821], [8.217, 9.865, 14.159], [0.754, 4.165, 4.331], [1.7, 7.323, 2.926], [11.491, 2.828, 9.529], [6.408, 12.756, 0.077], [4.971, 10.25, 2.064], [11.164, 8.161, 3.138], [10.024, 12.315, 10.244], [14.173, 4.137, 12.552], [9.327, 5.933, 5.329]], "S": [[3.019, 10.042, 0.885], [8.322, 10.87, 3.576], [13.868, 8.797, 0.722], [13.165, 8.795, 4.008], [11.968, 3.768, 13.285], [7.068, 9.534, 12.181], [1.0, 13.535, 7.023], [5.638, 13.01, 5.532], [13.574, 2.8, 3.697], [13.504, 11.008, 11.835], [9.533, 13.154, 8.149], [2.892, 6.349, 4.626]], "Se": [[11.496, 11.136, 1.848], [11.032, 8.339, 12.183], [6.151, 6.851, 9.974], [4.955, 0.521, 5.043], [3.193, 8.244, 7.453], [1.522, 13.962, 1.031], [13.797, 14.14, 1.747], [8.148, 3.641, 14.236], [5.781, 12.814, 7.789], [7.893, 7.447, 4.118], [14.493, 5.646, 2.609], [8.217, 13.409, 11.447], [11.263, 3.702, 7.23], [1.542, 7.563, 12.658], [11.578, 5.102, 10.403], [2.811, 11.117, 5.327], [3.26, 8.986, 9.701], [3.141, 3.729, 11.516], [3.294, 6.406, 1.317], [13.976, 6.535, 12.899], [0.655, 0.98, 11.669], [9.262, 2.089, 9.79], [0.875, 3.434, 14.453], [1.09, 2.931, 8.853], [11.978, 2.869, 0.744], [10.119, 8.355, 9.979], [8.587, 7.553, 0.046], [4.475, 9.735, 4.348], [7.482, 0.362, 0.505], [1.412, 5.013, 7.757], [10.275, 7.433, 7.03], [11.598, 13.954, 11.06], [2.643, 0.456, 4.429], [4.534, 4.888, 13.012], [6.244, 7.349, 0.429], [0.707, 11.843, 12.946], [4.839, 2.458, 8.813], [10.363, 9.465, 5.905], [1.617, 13.371, 11.418], [13.418, 1.377, 5.42], [7.861, 11.725, 7.904], [13.688, 13.64, 8.313], [14.252, 5.385, 6.191], [6.228, 3.149, 7.026], [11.264, 5.859, 3.913], [4.886, 0.23, 11.611], [10.328, 10.364, 13.078], [8.07, 4.668, 1.847], [6.667, 6.81, 7.692], [4.516, 14.061, 13.8], [4.772, 3.598, 2.949], [14.065, 8.259, 9.432], [7.08, 3.232, 3.385], [1.513, 9.431, 6.335], [2.641, 1.16, 2.188], [5.198, 12.644, 2.16], [8.412, 14.453, 3.937], [4.185, 10.384, 13.575], [11.252, 0.773, 4.903], [9.381, 14.459, 1.767], [12.017, 7.569, 0.866], [6.518, 1.997, 11.793], [9.776, 2.418, 6.074], [2.733, 14.166, 8.225], [12.395, 0.571, 0.163], [12.951, 11.412, 8.348], [7.727, 5.508, 11.161], [5.273, 5.235, 6.613], [11.582, 12.507, 3.776]]}}, "run_times": ["melt and quench on a learned NEP in LAMMPS, and an anneal on PET-MAD-S 1.6, 6 runs (97 to 103 atoms): 702 to 1,269 s each on 4 vCPUs (AMD EPYC, Intel Xeon).", "r²SCAN+rVV10 relaxation in VASP, 6 runs (97 to 103 atoms): 643 to 16,929 s each on 16 vCPUs (AMD EPYC, Intel Xeon).", "r²SCAN response to a field in VASP, with no result: 6,234 s on 16 vCPUs (AMD EPYC).", "r²SCAN+rVV10 elastic constants in VASP, 5 runs (97 to 103 atoms): 649 to 1,510 s each on 16 vCPUs (AMD EPYC, Intel Xeon).", "HSE06 levels in VASP, 4 runs (97 to 103 atoms): 227 to 313 s each on 16 vCPUs (AMD EPYC).", "r²SCAN optical spectrum in VASP, 4 runs (97 to 103 atoms): 638 to 1,102 s each on 16 vCPUs (AMD EPYC).", "r²SCAN response to a field in VASP, 3 runs (97 to 103 atoms): 1,921 to 3,626 s each on 16 vCPUs (AMD EPYC, Intel Xeon).", "r²SCAN+rVV10 force constants in VASP, 3 runs (97 to 103 atoms): 582 to 1,128 s each on 16 vCPUs (AMD EPYC, Intel Xeon)."]}